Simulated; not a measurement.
{"formula": "La2IrSn2", "space_group": "C2/m", "property": "Mössbauer parameters", "of": {"nucleus": "119Sn"}, "method": {"name": "r²SCAN", "program": "dft", "known_error": "In our tests its isomer shifts missed 27 measured ones by 0.12 mm/s on average, and its splittings were typically a quarter off, and too large for tin(II)."}, "notes": ["The parameters are for atoms at rest. Velocities are for the γ ray of 23.87 keV. The splitting has the sign of eQVzz, for the excited level's tabulated quadrupole moment Q of −132 mb (Stone, IAEA, INDC(NDS)-0833, 2021). A site's number counts its element's sites in the structure's order.", "The isomer shift is against CaSnO₃ or SnO₂, from the density at the nucleus by a straight line that is fitted to the measured shifts of 27 sites. How well it ranks similar crystals hasn't been tested.", "Spin–orbit coupling is left out, which can move the gradients at and beside Ir and Sn. In our tests it moved some heavy elements' by next to nothing, and Bi's in Bi₂Se₃ by over half.", "Where the asymmetry is near 1, the signs and Vzz's axis say little."], "structure": {"cell": {"a": 12.049, "b": 4.262, "c": 12.606, "beta": 118.66}, "sites": [["La", "4i", 0.0855, 0, 0.3819], ["La", "4i", 0.2805, 0, 0.8559], ["Ir", "4i", 0.4294, 0, 0.2068], ["Sn", "4i", 0.0343, 0, 0.9075], ["Sn", "4i", 0.3711, 0, 0.3882]], "relaxed_in": "r²SCAN", "starting_structure": "a guess, made by putting other elements into a known structure and scaling its cell"}, "values": {"sites": {"Sn1": {"isomer_shift_mm_per_s": 1.84, "quadrupole_splitting_mm_per_s": -0.61, "Vzz_1e21_V_per_m2": 7.03, "asymmetry": 0.57, "Vzz_axis": "towards a neighbouring Sn"}, "Sn2": {"isomer_shift_mm_per_s": 1.93, "quadrupole_splitting_mm_per_s": -1.32, "Vzz_1e21_V_per_m2": 14.4, "asymmetry": 0.83, "Vzz_axis": "at 74° to its shortest bond (to Ir)"}}, "mean_isomer_shift_mm_per_s": 1.88}, "ground_state": {"method": "r²SCAN", "program": "dft", "energy_above_hull_meV_per_atom": 50, "magnetic_order": "none"}, "notes_on_the_results": {"notes": ["By Löwdin's projections, Sn1's valence shell holds 1.38 s and 2.98 p electrons, of which the p orbital along the axis of Vzz holds 0.88 electrons, and the two across it 1.05 each on average; Sn2's valence shell holds 1.40 s and 2.96 p electrons, of which the p orbital along the axis of Vzz holds 0.86 electrons, and the two across it 1.05 each on average. These counts move charge from anions to cations, so they compare only between sites with like neighbours, and to about 0.03 electron. In our tests an imbalance of under 0.2 electron followed the gradient poorly. In a few test crystals an s electron was worth about +3.6 mm/s of shift, and a p electron −0.4.", "The remaining notes are on the crystal's structure and ground state.", "Another structure of this formula, one from Alexandria in space group C2/m too but with its atoms arranged differently, lies 31 meV per atom below the crystal."]}, "run_times": {"this_property": ["r²SCAN single point with electric field gradients, 2 runs (10 atoms): 29 s (675 k-points) and 45 s (1,600 k-points) on 16 vCPUs.", "r²SCAN single point (10 atoms, 320 k-points): 17 s on 16 vCPUs (AMD EPYC).", "Together these used 24 vCPU-minutes."]}}